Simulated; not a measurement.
{"material": "amorphous Sc₀.₉Al₀.₁O₁.₂₉N₀.₁₄ on 4H-SiC", "family": "amorphous insulators on GaN and silicon carbide", "design": {"channel": "4H-SiC", "host": "Sc", "guest": "Al", "share": 0.1, "nitrogen": 0.1}, "what": "one cell of amorphous Sc₀.₉Al₀.₁O₁.₂₉N₀.₁₄", "formula": "Al4Sc40N6O57", "method": "Quenched from the melt with the learned potential PET-MAD, which also gave the vibrations, and relaxed with its cell in r²SCAN (our DFT code). The gap with vibrations is from one snapshot, so its difference from the gap at rest is noisy. A gap is at Γ. It passes over one filled level for every 20 anions, and up to as many empty ones that are spread over fewer than ten atoms. The optical permittivity is from r²SCAN in VASP.", "check_against_measurements": {"summary": "Barriers for holes were compared with 18 photoemission values from three groups, mostly of simple oxides on GaN. A change of insulator within one group's values was 0.63 eV off, against 1.03 eV for predicting no change, but among the metal oxides alone it was hardly better than predicting no change. Barriers for electrons failed the same check (1.6 eV off, no better than no change), and oxynitrides, the interface's own dipole and the other properties are unchecked.", "properties": {"barrier for holes": {"bar": "missed, with an error in a change of 0.63 eV, where 0.5 was allowed and predicting no change gives 1.03", "least_change_taken_as_resolved": "0.65 eV"}}, "failed": {"barrier for electrons": "an error in a change of 1.63 eV, against a bar of 0.50 and 1.60 for predicting no change"}}, "known_limit": "Against 12 measured cases on GaN and SiC, ten of this method's conduction edges were within about 0.8 eV, as often high as low. MgO's was about 3 eV too low, and that of an oxide of Al and Ti 1.5 eV too high. So a change in the barrier for electrons between insulators was no better than predicting none.", "caveats": ["By our own rule, a cell is partly crystallised if its cations' strongest Bragg peak is over half a perfect crystal's. Glassy ones have 0.15 to 0.4 of it, and some lie between.", "The hybrid's gaps of these glasses can miss those of real films by about 2 eV either way. Silica's is 9.9 eV against a measured 8.9 (Afanas'ev and Stesmans, 2000), and MgO's barriers on GaN are 2.3 eV for holes and 0.1 for electrons, against a measured 1.2 and 2.8 (Supardan and colleagues, 2019)."], "quench_ps": 13.8, "partly_crystallised": false, "gap_ev": {"r2scan": 3.653, "hse06": 4.606, "dielectric_dependent_pbe0": 5.263, "dielectric_dependent_pbe0_with_vibrations": 5.235}, "cations": {"Al": {"anions_around": 4.25, "median_bond_angstrom": 1.786}, "Sc": {"anions_around": 5.525, "median_bond_angstrom": 2.111}}, "largest_force_left_ev_angstrom": 0.022, "structure_from_learned_potential": {"lattice_angstrom": [[11.188, 0.0, 0.0], [0.0, 11.188, 0.0], [0.0, 0.0, 11.188]], "sites_fractional": [["Sc", 0.928, 0.3439, 0.8539], ["Sc", 0.3796, 0.2907, 0.292], ["Al", 0.0814, 0.1974, 0.307], ["Sc", 0.6045, 0.8173, 0.72], ["O", 0.3617, 0.3684, 0.7121], ["Sc", 0.4977, 0.4949, 0.0466], ["Sc", 0.7169, 0.0869, 0.3669], ["Sc", 0.1684, 0.8098, 0.9153], ["O", 0.0661, 0.1514, 0.1553], ["O", 0.7361, 0.4636, 0.2379], ["O", 0.3603, 0.1449, 0.169], ["Sc", 0.074, 0.7209, 0.2443], ["O", 0.8934, 0.3203, 0.5395], ["Sc", 0.7157, 0.6007, 0.9089], ["N", 0.0545, 0.4072, 0.7392], ["O", 0.0368, 0.6421, 0.6329], ["O", 0.7068, 0.9655, 0.7547], ["O", 0.0709, 0.1012, 0.4305], ["O", 0.5681, 0.9686, 0.3486], ["Sc", 0.3507, 0.0149, 0.8182], ["Sc", 0.1298, 0.4596, 0.303], ["Sc", 0.8529, 0.8693, 0.8581], ["O", 0.8556, 0.0652, 0.4821], ["N", 0.0074, 0.7684, 0.8413], ["O", 0.4296, 0.2138, 0.4552], ["Sc", 0.9594, 0.1611, 0.6037], ["Sc", 0.964, 0.9497, 0.3678], ["Sc", 0.801, 0.9393, 0.5943], ["O", 0.3759, 0.624, 0.6317], ["Al", 0.9866, 0.6068, 0.0503], ["Sc", 0.5135, 0.7514, 0.975], ["O", 0.3142, 0.0153, 0.4141], ["O", 0.3145, 0.1851, 0.8859], ["O", 0.5918, 0.3532, 0.9788], ["O", 0.5081, 0.3947, 0.2068], ["O", 0.5277, 0.5837, 0.8651], ["Sc", 0.0509, 0.8275, 0.6652], ["O", 0.0848, 0.2492, 0.9355], ["O", 0.2252, 0.6294, 0.8587], ["Sc", 0.0293, 0.337, 0.0928], ["Sc", 0.2381, 0.5457, 0.0374], ["O", 0.9386, 0.9707, 0.7075], ["O", 0.593, 0.3073, 0.7073], ["O", 0.4809, 0.8616, 0.5668], ["Sc", 0.4791, 0.3508, 0.562], ["Sc", 0.3373, 0.7971, 0.6485], ["O", 0.5245, 0.9123, 0.0658], ["Sc", 0.2409, 0.1511, 0.5081], ["O", 0.1963, 0.3963, 0.1454], ["N", 0.6846, 0.775, 0.879], ["Sc", 0.6424, 0.0077, 0.972], ["O", 0.5396, 0.1098, 0.8574], ["O", 0.2415, 0.7816, 0.497], ["O", 0.8279, 0.2268, 0.7403], ["O", 0.3619, 0.0747, 0.6489], ["Sc", 0.8405, 0.7003, 0.4575], ["Sc", 0.0204, 0.4726, 0.5685], ["O", 0.8289, 0.9923, 0.9799], ["O", 0.4578, 0.6615, 0.3569], ["O", 0.1108, 0.704, 0.0648], ["N", 0.3842, 0.6464, 0.077], ["Sc", 0.0553, 0.5866, 0.7998], ["Sc", 0.8635, 0.1077, 0.1048], ["Sc", 0.3023, 0.5928, 0.462], ["O", 0.8078, 0.4806, 0.7914], ["Sc", 0.4728, 0.0367, 0.5124], ["Sc", 0.2201, 0.1365, 0.0368], ["N", 0.7069, 0.7841, 0.5634], ["O", 0.1151, 0.8868, 0.2981], ["O", 0.9005, 0.7585, 0.2919], ["O", 0.8922, 0.5323, 0.4519], ["O", 0.3528, 0.4301, 0.9441], ["Sc", 0.1897, 0.2894, 0.7815], ["O", 0.7205, 0.2469, 0.3089], ["Sc", 0.5793, 0.7903, 0.4273], ["Al", 0.2511, 0.8797, 0.3736], ["O", 0.6748, 0.1267, 0.1008], ["Sc", 0.8303, 0.379, 0.3717], ["N", 0.2215, 0.6208, 0.2892], ["Sc", 0.5739, 0.5084, 0.3464], ["O", 0.6462, 0.4255, 0.4989], ["O", 0.2132, 0.2692, 0.3556], ["O", 0.0271, 0.4848, 0.9651], ["O", 0.9882, 0.3249, 0.2906], ["Sc", 0.7508, 0.3846, 0.6491], ["O", 0.629, 0.6195, 0.077], ["O", 0.6861, 0.6665, 0.3478], ["Sc", 0.7785, 0.6325, 0.1951], ["O", 0.1324, 0.1821, 0.65], ["O", 0.413, 0.4433, 0.4228], ["O", 0.3507, 0.848, 0.2523], ["O", 0.9443, 0.8433, 0.5119], ["Sc", 0.4486, 0.9901, 0.2071], ["O", 0.9883, 0.5493, 0.198], ["O", 0.2367, 0.9744, 0.9699], ["Al", 0.3595, 0.6906, 0.2304], ["O", 0.8467, 0.6565, 0.0263], ["O", 0.441, 0.8428, 0.8153], ["Sc", 0.6644, 0.1393, 0.7243], ["O", 0.2102, 0.8804, 0.7444], ["O", 0.6417, 0.0877, 0.5547], ["O", 0.1675, 0.4734, 0.4787], ["Sc", 0.4692, 0.2873, 0.862], ["O", 0.8457, 0.0195, 0.2557], ["Sc", 0.6782, 0.308, 0.1332], ["Sc", 0.372, 0.5389, 0.7896], ["O", 0.8571, 0.29, 0.0497]]}, "structure_after_r2scan": {"lattice_angstrom": [[11.161, -0.295, 0.18], [-0.295, 11.215, -0.159], [0.18, -0.159, 11.189]], "sites_fractional": [["Sc", 0.9113, 0.3389, 0.8497], ["Sc", 0.378, 0.2899, 0.2954], ["Al", 0.0641, 0.2101, 0.2913], ["Sc", 0.6008, 0.8112, 0.7158], ["O", 0.3518, 0.3564, 0.7097], ["Sc", 0.5028, 0.4929, 0.0521], ["Sc", 0.7217, 0.0981, 0.3922], ["Sc", 0.2032, 0.7953, 0.9117], ["O", 0.0601, 0.1546, 0.1417], ["O", 0.7324, 0.4645, 0.2322], ["O", 0.3738, 0.1371, 0.1713], ["Sc", 0.0779, 0.741, 0.2322], ["O", 0.8811, 0.3342, 0.5261], ["Sc", 0.7191, 0.6048, 0.9012], ["N", 0.0442, 0.3861, 0.7172], ["O", 0.0355, 0.6326, 0.6356], ["O", 0.6784, 0.9771, 0.7413], ["O", 0.042, 0.1261, 0.4213], ["O", 0.5795, 0.9763, 0.3582], ["Sc", 0.3712, 0.0151, 0.8337], ["Sc", 0.094, 0.4922, 0.2913], ["Sc", 0.8727, 0.8412, 0.9069], ["O", 0.8413, 0.0606, 0.5211], ["N", 0.0293, 0.7332, 0.8635], ["O", 0.3999, 0.2025, 0.4495], ["Sc", 0.9516, 0.1944, 0.5992], ["Sc", 0.9636, 0.9509, 0.3798], ["Sc", 0.8204, 0.9247, 0.6283], ["O", 0.3793, 0.6167, 0.6277], ["Al", 0.9961, 0.6368, 0.0153], ["Sc", 0.5186, 0.7445, 0.9725], ["O", 0.2871, 0.9975, 0.4733], ["O", 0.3003, 0.1777, 0.8947], ["O", 0.589, 0.352, 0.9806], ["O", 0.5069, 0.3962, 0.2077], ["O", 0.538, 0.585, 0.8573], ["Sc", 0.0542, 0.8108, 0.6837], ["O", 0.0616, 0.2565, 0.9172], ["O", 0.2415, 0.6129, 0.8545], ["Sc", 0.0227, 0.3359, 0.0746], ["Sc", 0.245, 0.5495, 0.0373], ["O", 0.9349, 0.9204, 0.756], ["O", 0.5795, 0.3187, 0.7193], ["O", 0.485, 0.8631, 0.565], ["Sc", 0.483, 0.327, 0.5591], ["Sc", 0.3401, 0.7882, 0.6456], ["O", 0.5333, 0.904, 0.0563], ["Sc", 0.2152, 0.1526, 0.4837], ["O", 0.1734, 0.4179, 0.1398], ["N", 0.6941, 0.7834, 0.8715], ["Sc", 0.6511, 0.999, 0.9535], ["O", 0.5336, 0.1127, 0.8813], ["O", 0.2453, 0.7617, 0.5008], ["O", 0.8109, 0.2293, 0.7293], ["O", 0.4335, 0.0857, 0.6798], ["Sc", 0.8481, 0.703, 0.4547], ["Sc", 0.0163, 0.4741, 0.5547], ["O", 0.8276, 0.9914, 0.9942], ["O", 0.4597, 0.6577, 0.3544], ["O", 0.1365, 0.7098, 0.0619], ["N", 0.3954, 0.6473, 0.0835], ["Sc", 0.0721, 0.5635, 0.7924], ["Sc", 0.8419, 0.11, 0.1244], ["Sc", 0.304, 0.5833, 0.4575], ["O", 0.8041, 0.48, 0.7881], ["Sc", 0.4632, 0.0395, 0.5099], ["Sc", 0.2309, 0.1177, 0.0555], ["N", 0.7102, 0.7838, 0.5616], ["O", 0.1239, 0.8996, 0.3116], ["O", 0.9054, 0.7789, 0.2988], ["O", 0.9229, 0.5428, 0.4153], ["O", 0.3604, 0.4291, 0.9467], ["Sc", 0.1792, 0.2747, 0.7752], ["O", 0.7341, 0.2385, 0.2922], ["Sc", 0.586, 0.7953, 0.4247], ["Al", 0.2543, 0.8691, 0.3867], ["O", 0.6513, 0.1111, 0.1097], ["Sc", 0.8193, 0.3871, 0.3636], ["N", 0.2151, 0.6419, 0.2887], ["Sc", 0.575, 0.5101, 0.3485], ["O", 0.6534, 0.4252, 0.4918], ["O", 0.2089, 0.2561, 0.3294], ["O", 0.0103, 0.4893, 0.9541], ["O", 0.9772, 0.3343, 0.2739], ["Sc", 0.7401, 0.3806, 0.6511], ["O", 0.6412, 0.6157, 0.0696], ["O", 0.6938, 0.6675, 0.3463], ["Sc", 0.792, 0.6346, 0.1904], ["O", 0.1272, 0.165, 0.6418], ["O", 0.4187, 0.433, 0.4302], ["O", 0.3718, 0.861, 0.2719], ["O", 0.9575, 0.8443, 0.527], ["Sc", 0.489, 0.0036, 0.1946], ["O", 0.9757, 0.5834, 0.1744], ["O", 0.255, 0.9608, 0.9835], ["Al", 0.3653, 0.7034, 0.235], ["O", 0.853, 0.6921, 0.022], ["O", 0.4371, 0.8301, 0.8213], ["Sc", 0.6229, 0.1381, 0.7122], ["O", 0.2167, 0.8758, 0.7455], ["O", 0.6123, 0.1611, 0.5333], ["O", 0.1612, 0.4661, 0.4561], ["Sc", 0.4592, 0.286, 0.8697], ["O", 0.8489, 0.0269, 0.2765], ["Sc", 0.672, 0.3039, 0.1287], ["Sc", 0.3843, 0.5272, 0.7809], ["O", 0.8432, 0.2837, 0.0446]]}, "run_times": ["r²SCAN and HSE06 on the channel's crystal in our DFT code (8 atoms): 8 s on 16 vCPUs (Intel Xeon).", "melt, quench and vibrations of the glass with PET-MAD, 6 runs (107 atoms): 1,516 to 3,002 s each on 4 vCPUs (AMD EPYC, Intel Xeon).", "r²SCAN relaxation of the glass in our DFT code, 6 runs (107 atoms): 101 to 577 s each on 16 vCPUs (AMD EPYC, Intel Xeon).", "levels of the glass in our DFT code, once with HSE06 and twice with dielectric-dependent PBE0, 6 runs (107 atoms): 241 to 368 s each on 16 vCPUs (AMD EPYC).", "melt and quench of the insulator on the channel with PET-MAD, 10 runs (279 atoms): 813 to 1,765 s each on 16 vCPUs (AMD EPYC, Intel Xeon).", "r²SCAN relaxation of the stack in our DFT code, 10 runs (375 atoms): 163 to 303 s each on 16 vCPUs (AMD EPYC, Intel Xeon)."]}